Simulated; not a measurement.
{"formula": "AuBO3", "space_group": "P2_1/c", "property": "one free layer's structure and bands, and the energy to peel it off the crystal", "method": {"name": "r²SCAN+rVV10, with HSE06 for the gap that is marked so", "program": "dft", "known_error": "In our tests its exfoliation energies lay within the wide scatter of measurements for three crystals and 35% under the one measurement for a fourth, the gaps of 11 monolayers were on average a fifth narrower than tunnelling spectra give on a substrate (which itself narrows them), and the ionisation energies of three dichalcogenides were within 0.15 eV of the usual values on a substrate, so that with the narrow gaps their affinities came out 0.4 to 0.6 eV too large, while wide-gap BN's ionisation energy was 1.5 eV too small. Those tests were all without HSE06."}, "notes": ["X lies along the layer's a, and Y along its b.", "Here k is in the reciprocal vectors of the layer's cell.", "The layer's other figures leave out spin–orbit coupling.", "The layer was relaxed with about 14 Å of vacuum between its images, keeping its symmetry, and wasn't tested for distortions or unstable vibrations. Its cell is converged to about 0.3% by its stress, with any steps made between relaxations in fixed cells.", "The space group and the ground state are the bulk crystal's, as are the sizes of the errors in the later notes, though their warnings about the method hold for the layer too.", "The remaining notes are on the crystal's structure and ground state.", "In our tests on compounds of Rh, Ir, Pd, Pt or Au with oxygen or a halogen, the gap in r²SCAN+rVV10 was typically 30 to 50% narrower than HSE06's, which may itself be too wide."], "caution": "Some of these results are doubtful; see the notes after them.", "values": {"exfoliation_energy_meV_per_Å2": 27.5, "exfoliation_energy_meV_per_atom": 88, "exfoliation_energy_from_a_better_stacking_meV_per_Å2": 28.2, "layer_band_gap_eV": 1.59, "layer_gap_is_direct": false, "layer_least_direct_gap_eV": 1.69, "layer_valence_top_at": "a point near k = (0.5, 0.34)", "layer_conduction_bottom_at": "X", "layer_band_gap_hse06_eV": 2.78, "layer_band_gap_with_spin_orbit_eV": 1.59, "layer_ionisation_energy_eV": 7.54, "layer_electron_affinity_eV": 5.95, "layer_magnetic_order": "none", "layer_thickness_between_outermost_nuclei_Å": 1.65, "layer_strain_when_freed_percent": {"least": -0.4, "greatest": -0.2}, "layer_spacing_in_the_crystal_Å": 3.6, "shortest_contact_between_layers_Å": 2.85}, "structure": {"free_layer": {"layer_group_in_its_standard_setting": "p2/b11", "cell": {"a": 4.617, "b": 6.921, "gamma": 90.0}, "columns": ["element", "x", "y", "height_Å"], "atoms": [["Au", 0.0, 0.0, 0.0], ["Au", 0.0, 0.5, 0.0], ["B", 0.4738, 0.75, 0.0], ["B", 0.5262, 0.25, 0.0], ["O", 0.3445, 0.8786, -0.823], ["O", 0.6555, 0.3786, -0.823], ["O", 0.2168, 0.25, 0.0], ["O", 0.7832, 0.75, 0.0], ["O", 0.3445, 0.6214, 0.823], ["O", 0.6555, 0.1214, 0.823]], "relaxed_in": "r²SCAN+rVV10"}, "bulk_crystal": {"cell": {"a": 7.875, "b": 4.627, "c": 6.95, "beta": 113.85}, "sites": [["Au", "4e", 0.2476, 0.2491, 0.4046], ["B", "4e", 0.2458, 0.7268, 0.1534], ["O", "4e", 0.134, 0.5941, 0.2318], ["O", "4e", 0.2396, 0.0339, 0.1502], ["O", "4e", 0.3599, 0.5978, 0.0774]], "relaxed_in": "r²SCAN+rVV10", "starting_structure": "a calculated one from the Open Quantum Materials Database"}}, "ground_state": {"method": "r²SCAN+rVV10", "program": "dft", "energy_above_hull_meV_per_atom": 87, "magnetic_order": "none"}, "notes_on_the_results": {"notes": ["By an estimate from runs of rigid layers, the crystal would gain 0.7 meV/Å² by sliding its layers to another stacking.", "Where the edges lie is less sure than the gap, since other valleys may come close.", "In HSE06, by the DFT code, at the same positions and without spin–orbit coupling, the layer's gap is 2.78 eV, indirect by 0.16 eV. The crystal's gap in HSE06 is 2.69 eV.", "In the DFT code's r²SCAN+rVV10, the layer's gap is 1.59 eV with spin–orbit coupling and 1.59 eV without.", "The shortest contact between the crystal's layers is Au–O, which may be partly a chemical bond, unlike those in the van der Waals crystals of our tests."]}, "run_times": {"this_property": ["r²SCAN+rVV10 single point, 17 runs (20 atoms, 80 k-points): 5 to 11 s each on 16 vCPUs (AMD EPYC), summing to 2.2 min.", "r²SCAN+rVV10 single point, 4 runs: from 11 s (10 atoms, 12 k-points, cell with vacuum) to 19 s (20 atoms, 80 k-points) on 4 vCPUs (AMD EPYC), summing to 55 s.", "r²SCAN+rVV10 relaxation in a fixed cell, 4 runs (10 atoms, 20 k-points, cell with vacuum): from 7 s (6 steps) to 9 s (5 steps) on 16 vCPUs (AMD EPYC), summing to 32 s.", "r²SCAN+rVV10 single point with band energies, 4 runs (10 atoms, 20 k-points, cell with vacuum): from 7 s (bands at 29 k-points) to 11 s (bands at 57 k-points) on 16 vCPUs (AMD EPYC), summing to 38 s.", "r²SCAN+rVV10 single point with band energies, 2 runs (10 atoms, 20 k-points, bands at 15 k-points, cell with vacuum): 18 s each on 4 vCPUs (AMD EPYC).", "HSE06 single point with band energies (10 atoms, 30 k-points, bands at 2 k-points): 22 s on 32 vCPUs (AMD EPYC).", "HSE06 single point with band energies (20 atoms, 72 k-points, bands at 3 k-points): 32 s on 16 vCPUs (AMD EPYC).", "r²SCAN+rVV10+SOC single point with band energies (10 atoms, 12 k-points, bands at 13 k-points, cell with vacuum): 13 s on 16 vCPUs (AMD EPYC).", "Together these used 84 vCPU-minutes."]}}